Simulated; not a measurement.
{"formula": "NaHgOsO4", "space_group": "Cmcm", "property": "band gap", "method": {"name": "HSE06, without phonons or spin–orbit coupling", "program": "dft", "known_error": "In our one test on a magnet of a 4d or 5d metal HSE06's gap was about 2 eV wider than the measured one, and in 44 magnetic insulators of 3d metals it missed by 0.7 eV on average."}, "notes": ["Whether the gap is direct is judged in the zone of the magnetic cell, which is twice as large as the crystal's primitive cell and folds its bands.", "Spin–orbit coupling, which is left out, may change this gap.", "An atomic sphere holds only a third to three quarters of a 4d or 5d ion's spin.", "The remaining notes are on the crystal's structure and ground state.", "The magnetic orders were compared without spin–orbit coupling, which is strong on Os, and can change which is lowest.", "r²SCAN+rVV10 can choose the wrong magnetic order, or give one to a crystal that really has none."], "caution": "Some of these results are doubtful; see the notes after them.", "structure": {"cell": {"a": 7.046, "b": 10.81, "c": 6.985}, "sites": [["Na", "4c", 0, 0.0671, 0.25], ["Hg", "4c", 0, 0.4108, 0.25], ["Os", "4c", 0, 0.7607, 0.25], ["O", "8f", 0, 0.1311, 0.5619], ["O", "8g", 0.2095, 0.6786, 0.25]], "relaxed_in": "r²SCAN+rVV10", "starting_structure": "a calculated one from the Alexandria database"}, "values": {"band_gap_eV": 1.53, "gap_type": "direct", "least_direct_gap_eV": 1.53, "band_gap_with_spin_orbit_eV": null, "sizes_of_the_largest_moments_within_atomic_spheres_μB": {"Os": 0.32, "O": 0.13}}, "ground_state": {"method": "r²SCAN+rVV10", "program": "dft", "energy_above_hull_meV_per_atom": 152, "band_gap_eV": 0.28, "band_gap_with_spin_orbit_eV": 0.29, "magnetic_order": "antiferromagnetic"}, "notes_on_the_results": {"notes": ["HSE06 can hold up moments and open a false gap in a compound of a 4d or 5d metal that is really a metal, as many ruthenates and molybdates are.", "HSE06 with spin–orbit coupling isn't set up here for magnets. The change that the coupling makes in r²SCAN+rVV10 would leave a gap of 1.54 eV, but what it does to this partly filled shell there needn't hold in HSE06.", "The remaining notes are on the crystal's structure and ground state.", "The crystal's relaxation began in space group P2_1/m with 14 atoms in the primitive cell, and ended within 0.03 Å of the higher symmetry of space group Cmcm.", "The crystal's strongest bonds, judged by their lengths, formed layers before its relaxation, and now form a three-dimensional network.", "Started from a learned potential's guess instead, DFT relaxes the crystal into another form, with space group P2_1/m and 18.56 Å³ per atom, which is 6 meV per atom lower, and which the energy above the hull doesn't count.", "The ground state's band edges weren't searched for again with spin–orbit coupling, so its gap with that may be too wide."]}, "run_times": {"this_property": ["HSE06 single point with band energies, 2 runs (28 atoms, 18 k-points, spin-polarised): 1.8 min (bands at 6 k-points) and 2.0 min (bands at 9 k-points) on 16 vCPUs (Intel Xeon)."]}}